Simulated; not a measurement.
{"formula": "Sr3OTe2", "space_group": "C2/c", "property": "orbital make-up of the electronic states", "method": {"name": "r²SCAN+rVV10, with Löwdin's projections of the states", "program": "our DFT code", "known_error": "In our tests on 61 crystals, our DFT code and VASP agreed within 0.05 eV on a centre and 1 point on a share nine times in ten, but another choice of orbitals often changes a share by 10 to 60% of itself, and typically moves a centre by 0.1 eV, or by 0.3 for an early metal's d and 0.7 for a metal's p."}, "notes": ["Our DFT code projects the states on free atoms' orbitals, made orthogonal by Löwdin's method, and our own script averages over energy, so counts and shares are approximate.", "A shell's centre is the mean energy of the middle 80% of its filled states, over all its element's atoms, and its marks are the means around their 10% and 90% points. Its count includes its share of the bonds, so a formally empty shell has one too.", "What a shell has below the lowest energy that is counted, as in the 2s bands of N, O and F, is left out, so its count can be short.", "Energies are from the valence-band top, and states are counted down to −12 eV, or −17 for Te 5s. A shell may have gaps between its marks, so its centre is a mean and needn't be a level. Weight in a distant band can pull a mark far out, and the centre too.", "The shares of the highest filled and the lowest empty state are means over any states that are degenerate with them. Those within 0.3 eV can differ, since a flatter band nearby can outweigh that state.", "The rest of the states lies in shells that aren't named, such as most elements' outer s, or in no orbital, as between the atoms. Most metals' empty p shells aren't projected on, so their neighbours' counts and shares take in part of that weight.", "The empty d shell of Sr is projected on for the shares, and not for the counts.", "The d shell of Sr is wide enough to take in part of the neighbours' states, so its weight in the filled states can be too high.", "These states are calculated without spin–orbit coupling, which would split Te 5p.", "The remaining notes are on the crystal's structure and ground state.", "The gap in r²SCAN+rVV10 is typically 20 to 30% too narrow, by our tests.", "With spin–orbit coupling a gap in r²SCAN+rVV10 is usually too narrow, so it needn't be nearer the real one than the gap without."], "caution": "The crystal's structure or ground state is in some doubt; see the notes after the results.", "values": {"filled_shells": {"O 2p": {"electrons_per_atom": 5.4, "centre_eV": -1.77, "lower_mark_eV": -2.3, "upper_mark_eV": -1.1}, "Te 5s": {"electrons_per_atom": 1.9, "centre_eV": -9.56, "lower_mark_eV": -9.8, "upper_mark_eV": -9.4}, "Te 5p": {"electrons_per_atom": 5.4, "centre_eV": -1.13, "lower_mark_eV": -2.1, "upper_mark_eV": -0.4}}, "shares_within_0.3_eV_of_the_valence_band_top_percent": {"Te 5p": 83, "Sr 4d": 9, "O 2p": 5, "the rest": 2}, "shares_within_0.3_eV_of_the_conduction_band_bottom_percent": {"Sr 4d": 86, "Te 5p": 2, "O 2p": 2, "the rest": 9}, "shares_of_the_highest_filled_state_percent": {"Te 5p": 86, "O 2p": 6, "Sr 4d": 5, "the rest": 2}, "shares_of_the_lowest_empty_state_percent": {"Sr 4d": 89, "O 2p": 3, "Te 5p": 1, "the rest": 8}}, "structure": {"cell": {"a": 6.952, "b": 13.97, "c": 15.611, "beta": 93.66}, "sites": [["Sr", "4e", 0, 0, 0.25], ["Sr", "4e", 0, 0.4097, 0.25], ["Sr", "8f", 0.1991, 0.3351, 0.8656], ["Sr", "8f", 0.2405, 0.0954, 0.5403], ["O", "8f", 0.228, 0.4998, 0.836], ["Te", "8f", 0.2202, 0.2024, 0.3452], ["Te", "8f", 0.243, 0.1044, 0.9266]], "relaxed_in": "r²SCAN+rVV10", "starting_structure": "a calculated one from the Alexandria database"}, "ground_state": {"method": "r²SCAN+rVV10", "program": "our DFT code", "energy_above_hull_meV_per_atom": 53, "magnetic_order": "none"}, "notes_on_the_results": {"notes": ["The remaining notes are on the crystal's structure and ground state.", "The ground state's band edges weren't searched for again with spin–orbit coupling, so its gap with that may be too wide."]}, "run_times": {"this_property": ["Our DFT code, r²SCAN+rVV10 single point with density of states, 2 runs (24 atoms, 48 k-points, 324-point k-mesh for the density of states): 1.9 to 2.0 min each on 16 vCPUs (AMD EPYC).", "Of these, the runs added for the analysis of the shells (methods run: r²SCAN+rVV10) used 32 vCPU-minutes.", "Of these, the runs added for the analysis of the band edges (methods run: r²SCAN+rVV10) used 31 vCPU-minutes.", "A calculation may also rest on runs that weren't added for it."]}}